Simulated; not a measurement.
{"formula": "NiTeO2", "space_group": "P1", "property": "refractive index and optical absorption", "method": {"name": "r²SCAN+U by independent particles, moved to HSE06's gap, without excitons, local fields, phonons or spin–orbit coupling", "program": "dft", "known_error": "We have no test on magnets, and in our tests on 54 other crystals with direct gaps over 1.2 eV, it missed the refractive index measured below the gap by 3% on average."}, "notes": ["In a magnet one shift for all transitions is crude, and those within an ion's own shell, which colour many such crystals, are missing. If p, d or f levels of Te form a band edge, spin–orbit coupling mixes them, which can brighten a weak or forbidden transition, though not one that parity forbids.", "Spin–orbit coupling, which is left out, narrows the band gap by an estimated 0.05 eV, and may move the onsets by as much.", "The onsets share the error of HSE06's gap. In our tests on 44 magnetic insulators of 3d metals, HSE06 missed the measured gap, mostly an edge of absorption, by 0.7 eV on average, and was usually too wide.", "The remaining notes are on the crystal's structure and ground state.", "In our tests on oxides of divalent Mn or Ni, the gap in r²SCAN with a U was mostly too narrow, by up to 1.8 eV.", "r²SCAN+U can choose the wrong magnetic order, or give one to a crystal that really has none."], "caution": "The crystal's structure or ground state is in some doubt; see the notes after the results.", "structure": {"cell": {"a": 4.835, "b": 5.254, "c": 5.589, "alpha": 71.31, "beta": 82.61, "gamma": 83.16}, "sites": [["Ni", "1a", 0, 0, 0], ["Ni", "1a", 0.0991, 0.7383, 0.5515], ["Te", "1a", 0.3073, 0.4176, 0.0974], ["Te", "1a", 0.6526, 0.0532, 0.652], ["O", "1a", 0.0189, 0.6035, 0.2592], ["O", "1a", 0.089, 0.3988, 0.8409], ["O", "1a", 0.1999, 0.0575, 0.2625], ["O", "1a", 0.3121, 0.8461, 0.7969]], "relaxed_in": "r²SCAN+U (U = 2.4 eV on Ni)", "starting_structure": "a calculated one from the Alexandria database"}, "values": {"refractive_index_at_long_wavelengths": 2.29, "electronic_permittivity": 5.26, "refractive_index_at_589_nm": 2.47, "refractive_index_at_589_nm_by_polarisation": {"at 46° from b": 2.34, "at 34° from c": 2.5, "at 44° from a": 2.56}, "birefringence_at_long_wavelengths": 0.138, "birefringence_at_589_nm": 0.223, "abbe_number": null, "onset_of_direct_absorption_at_1_per_μm_eV": 2.73, "onset_above_band_gap_eV": 0.25, "onset_of_direct_absorption_at_10_per_μm_eV": 3.18, "direct_absorption_at_589_nm_per_μm": 0, "efficiency_of_an_ideal_solar_cell_0.5_μm_thick_by_direct_absorption_percent": 7.4}, "ground_state": {"method": "r²SCAN+U", "program": "dft", "energy_above_hull_meV_per_atom": 215, "magnetic_order": "antiferromagnetic"}, "notes_on_the_results": {"notes": ["Every transition is moved up by 0.77 eV, which makes the least direct gap 2.72 eV, as in HSE06. The band gap in HSE06 is 2.47 eV, and without phonons nothing is absorbed between the two.", "The transition across r²SCAN+U's least direct gap is weak: its Kane energy 2|p|²/m is 0.15 eV, as a mean over polarisations. The first transition at that point whose mean Kane energy is 1 eV or more lies 3.03 eV higher.", "The polarisations' onsets lie close together: their spread, from where one reaches 1 per μm to where all do, is 0.07 eV.", "Up to 10 eV, the mean ε₂, smoothed by 0.1 eV, has peaks of 5.3 at 4.6 eV and 5.0 at 5.9 eV.", "The mean index rises by 0.2064 from 656 to 486 nm, for an Abbe number of 7.1, which doesn't count, since the crystal absorbs at or near those wavelengths.", "Sunlight (AM1.5G) offers 6.5 mA/cm² above the band gap of 2.47 eV, of which a film 500 nm thick on a mirror, with no reflection at its front, absorbs 3.7 by direct transitions. With only the radiative loss of a perfect absorber with that gap, a film's efficiency would be 7.4%.", "The remaining notes are on the crystal's structure and ground state.", "One compound that might be among its lowest competing phases, Ni₂₃Te₄₂ (from the Materials Project, space group P-1, with 65 atoms in its primitive cell), went uncalculated, so the energy above the hull may be too low."]}, "run_times": {"this_property": ["HSE06 single point with band energies (16 atoms, 32 k-points, bands at 9 k-points, spin-polarised): 1.7 min on 16 vCPUs (AMD EPYC).", "r²SCAN+U single point with independent-particle optics (16 atoms, 168 k-points, 167 bands, k·p interpolation between the k-points, spin-polarised): 2.8 min on 16 vCPUs (AMD EPYC).", "r²SCAN+U single point with independent-particle optics (16 atoms, 168 k-points, 1 k-point for the optics, 45 empty bands, spin-polarised): 2.7 min on 16 vCPUs (AMD EPYC).", "Together these used 1.9 vCPU-hours."]}}